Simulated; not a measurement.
{"formula": "ScTaNi2Sn2", "space_group": "R3m", "property": "orbital make-up of the electronic states", "method": {"name": "r²SCAN, with Löwdin's projections of the states", "program": "our DFT code", "known_error": "In our tests on 61 crystals, our DFT code and VASP agreed within 0.05 eV on a centre and 1 point on a share nine times in ten, but another choice of orbitals often changes a share by 10 to 60% of itself, and typically moves a centre by 0.1 eV, or by 0.3 for an early metal's d and 0.7 for a metal's p."}, "notes": ["Our DFT code projects the states on free atoms' orbitals, made orthogonal by Löwdin's method, and our own script averages over energy, so counts and shares are approximate.", "A shell's centre is the mean energy of the middle 80% of its filled states, over all its element's atoms, and its marks are the means around their 10% and 90% points. Its count includes its share of the bonds, so a formally empty shell has one too.", "Energies are from the valence-band top, and states are counted down to −12 eV, or −17 for Sc 3d, Ta 5d, Sn 5s and Sn 5p. A shell may have gaps between its marks, so its centre is a mean and needn't be a level. Weight in a distant band can pull a mark far out, and the centre too.", "The shares of the highest filled and the lowest empty state are means over any states that are degenerate with them. Those within 0.3 eV can differ, since a flatter band nearby can outweigh that state.", "The rest of the states lies in shells that aren't named, such as most elements' outer s, or in no orbital, as between the atoms. Most metals' empty p shells aren't projected on, so their neighbours' counts and shares take in part of that weight.", "The d shell of Sc is wide enough to take in part of the neighbours' states, so its weight in the filled states can be too high.", "These states are calculated without spin–orbit coupling, which would split Sn 5p and Ta 5d.", "The remaining notes are on the crystal's structure and ground state.", "In an intermetallic compound, boride, carbide or silicide of a transition metal, the gap in r²SCAN can be too wide as well as too narrow."], "structure": {"cell": {"a": 4.25, "c": 20.912}, "sites": [["Sc", "3a", 0, 0, 0], ["Ta", "3a", 0, 0, 0.4976], ["Ni", "3a", 0, 0, 0.3789], ["Ni", "3a", 0, 0, 0.8698], ["Sn", "3a", 0, 0, 0.249], ["Sn", "3a", 0, 0, 0.7489]], "relaxed_in": "r²SCAN", "starting_structure": "a calculated one, made by putting other elements into a structure from the Materials Project or the Crystallography Open Database and relaxing it with the learned potential PET-OMat"}, "values": {"filled_shells": {"Sc 3d": {"electrons_per_atom": 1.9, "centre_eV": -1.82, "lower_mark_eV": -5.3, "upper_mark_eV": -0.4}, "Ta 5d": {"electrons_per_atom": 4.0, "centre_eV": -2.33, "lower_mark_eV": -5.4, "upper_mark_eV": -0.6}, "Ni 3d": {"electrons_per_atom": 8.8, "centre_eV": -2.28, "lower_mark_eV": -3.3, "upper_mark_eV": -1.2}, "Sn 5s": {"electrons_per_atom": 1.4, "centre_eV": -7.87, "lower_mark_eV": -9.2, "upper_mark_eV": -4.2}, "Sn 5p": {"electrons_per_atom": 3.2, "centre_eV": -2.8, "lower_mark_eV": -5.0, "upper_mark_eV": -0.8}}, "shares_within_0.3_eV_of_the_valence_band_top_percent": {"Sc 3d": 32, "Ta 5d": 30, "Sn 5p": 16, "Ni 3d": 16, "the rest": 6}, "shares_within_0.3_eV_of_the_conduction_band_bottom_percent": {"Ni 3d": 35, "Ta 5d": 29, "Sc 3d": 17, "Sn 5p": 15, "Sn 5s": 1, "the rest": 4}, "shares_of_the_highest_filled_state_percent": {"Sc 3d": 38, "Ta 5d": 30, "Sn 5p": 14, "Ni 3d": 12, "the rest": 7}, "shares_of_the_lowest_empty_state_percent": {"Ni 3d": 40, "Ta 5d": 22, "Sc 3d": 20, "Sn 5p": 15, "the rest": 3}}, "ground_state": {"method": "r²SCAN", "program": "our DFT code", "energy_above_hull_meV_per_atom": 0, "magnetic_order": "none"}, "run_times": {"this_property": ["Our DFT code, r²SCAN single point with density of states (6 atoms, 8×8×8 k-mesh, 15×15×15 k-mesh for the density of states): 26 s on 16 vCPUs (AMD EPYC)."]}}